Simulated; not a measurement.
{"formula": "Mg2VWO6", "space_group": "P1", "property": "dielectric response", "method": {"name": "r²SCAN+U (U = 1 eV on V and 3 eV on W) finite displacements for the vibrations and the Born charges, by forces and Berry phases, and HSE06 perturbation theory for the electronic permittivity, at 0 K, in its magnetic order", "program": "dft", "known_error": "In our tests of this method on magnetic insulators in which HSE06 gave a value, most of them with a U, the electronic permittivity was typically 5% from the measured one (12 crystals, whose mean errors reached 10%), and the static one typically 7% (15, many measured at room temperature, whose mean errors reached 21%), but no tested crystal had a moment on a 4d or 5d metal."}, "notes": ["Perturbation theory here doesn't take r²SCAN with spin, so the electronic permittivity is HSE06's, on the same structure.", "The indices and the reflectance, at normal incidence, hold well below the gap and above the vibrations, and the polarisability is by Clausius and Mossotti's relation. A single permittivity is a mean over directions, and the single index and the reflectance follow from the mean electronic permittivity. The principal indices are listed lowest first, and the birefringence is their spread.", "Tensors have x along a and y in the plane of a and b, and a Born tensor is that of the atom at its site's listed position, with a row for each direction of the field. An element's sites are numbered in the structure's order.", "The listed frequencies are harmonic, at Γ and transverse, with each degenerate set given once. Stability away from Γ wasn't calculated.", "The static permittivity is for a cell that keeps its shape, so it leaves out any part from a piezoelectric strain.", "The values leave out spin–orbit coupling.", "The remaining notes are on the crystal's structure and ground state.", "The gap in r²SCAN+U may be too narrow, but a U on Mo or W can also open a gap in a crystal that is really a metal.", "The magnetic orders were compared without spin–orbit coupling, which is strong on W, and can change which is lowest.", "r²SCAN+U can choose the wrong magnetic order, or give one to a crystal that really has none."], "caution": "Some of these results are doubtful; see the notes after them.", "structure": {"cell": {"a": 5.094, "b": 5.126, "c": 5.463, "alpha": 62.51, "beta": 62.38, "gamma": 60.82}, "sites": [["Mg", "1a", 0, 0, 0], ["Mg", "1a", 0.4942, 0.5106, 0.5013], ["V", "1a", 0.7064, 0.7073, 0.8776], ["W", "1a", 0.205, 0.2076, 0.3819], ["O", "1a", 0.0894, 0.8222, 0.6691], ["O", "1a", 0.3187, 0.5929, 0.1675], ["O", "1a", 0.4147, 0.1024, 0.6558], ["O", "1a", 0.5873, 0.9261, 0.171], ["O", "1a", 0.816, 0.4286, 0.6691], ["O", "1a", 0.9432, 0.3134, 0.1715]], "relaxed_in": "r²SCAN+U (U = 1 eV on V and 3 eV on W)", "starting_structure": "a calculated one from the Materials Project"}, "values": {"static_permittivity": 17.9, "electronic_permittivity": 5.18, "ionic_permittivity": 12.8, "refractive_index": 2.28, "principal_refractive_indices": [2.129, 2.293, 2.4], "birefringence": 0.271, "reflectance_below_the_gap": 0.152, "electronic_polarisability_Å3_per_formula_unit": 14.6, "static_permittivity_tensor": [[17.5, 2.2, 0.1], [2.2, 17.6, 1.9], [0.1, 1.9, 18.7]], "electronic_permittivity_tensor": [[4.93, 0.25, -0.26], [0.25, 5.39, 0.44], [-0.26, 0.44, 5.23]], "born_charges_e": [{"site": "Mg1", "mean": 2.14, "tensor": [[2.08, 0.31, 0.12], [-0.21, 2.09, -0.07], [0.02, 0.03, 2.27]]}, {"site": "Mg2", "mean": 2.06, "tensor": [[2.27, -0.14, -0.1], [0.1, 2.14, 0.08], [0.07, 0.01, 1.78]]}, {"site": "V", "mean": 4.12, "tensor": [[4.1, -0.03, -0.43], [1.38, 4.05, 0.54], [-0.26, 0.91, 4.23]]}, {"site": "W", "mean": 6.34, "tensor": [[6.79, 0.82, 0.68], [-0.73, 6.03, -0.19], [0.8, -0.08, 6.19]]}, {"site": "O1", "mean": -2.42, "tensor": [[-2.75, -0.66, 1.07], [-0.65, -2.01, 0.56], [1.22, 0.5, -2.51]]}, {"site": "O2", "mean": -2.42, "tensor": [[-2.55, -0.89, 0.86], [-1.02, -2.42, 0.85], [0.74, 0.95, -2.29]]}, {"site": "O3", "mean": -2.44, "tensor": [[-3.02, 0.01, -1.26], [0.5, -1.81, 0.56], [-1.02, 0.27, -2.5]]}, {"site": "O4", "mean": -2.43, "tensor": [[-1.75, 0.34, 0.24], [0.11, -3.14, -1.2], [0.12, -1.4, -2.41]]}, {"site": "O5", "mean": -2.47, "tensor": [[-1.77, 0.02, -0.03], [0.06, -3.25, -1.31], [-0.11, -1.36, -2.41]]}, {"site": "O6", "mean": -2.48, "tensor": [[-3.4, 0.22, -1.15], [0.45, -1.68, 0.18], [-1.59, 0.16, -2.35]]}], "infrared_active_frequencies_cm-1": [198, 227, 236, 250, 258, 270, 286, 294, 298, 319, 324, 363, 365, 375, 397, 415, 433, 451, 477, 483, 512, 554, 571, 580, 619, 627, 764], "permittivity_that_each_adds": [0.26, 0.95, 0.82, 0.14, 0.77, 1.72, 0.4, 0.05, 1.83, 0.17, 0.13, 0.41, 0.02, 0.26, 0.5, 0.49, 0.39, 0.78, 0.9, 0.18, 0.29, 0.54, 0.17, 0.3, 0.04, 0.22, 0.01], "other_optical_frequencies_cm-1": [], "highest_polar_longitudinal_frequency_cm-1": 811}, "ground_state": {"method": "r²SCAN+U", "program": "dft", "energy_above_hull_meV_per_atom": 63, "magnetic_order": "ferromagnetic"}, "notes_on_the_results": {"notes": ["Of the 12.8 that the ions add to the mean permittivity, 1.83 comes from the vibration at 298 cm⁻¹ (kinetic energy 75% O, 12% Mg and 10% V) and 1.72 from that at 270 cm⁻¹ (69% O, 13% Mg and 13% V). The lowest vibration that adds 0.1 or more is at 198 cm⁻¹ (50% Mg, 27% W and 14% V), and adds 0.26. The polar vibrations' mean frequency, weighted by what each adds and taken over inverse squares, is 310 cm⁻¹.", "The lowest optical vibration's kinetic energy is 50% Mg, 27% W and 14% V, and the highest one's 100% O.", "Where the gap without exact exchange is narrow or closed, as it is here, HSE06's electronic permittivity can be far off.", "For comparison, the crystal was relaxed again and calculated wholly in PBEsol, with a U of 2.4 eV on V and 6.2 eV on W. Its volume there is the same. Its gap on the k-mesh is then 1.09 eV. That gives a mean electronic permittivity of 5.60 and a static one of 17.8, with the lowest vibration at 193 cm⁻¹. That relaxation, and any run in PBEsol with phonons or Berry phases, count in this record's times, but not in its values.", "The remaining notes are on the crystal's structure and ground state.", "The lowest calculated mixture of competing phases rests on the fitted energy of W, with which that metal's compounds are usually off by 0.1 eV for each of its atoms, and seldom by over 0.3. Alloys and other metal-rich compounds of W are left out in r²SCAN+U, and one of them might lower the mixture."]}, "run_times": {"this_property": ["r²SCAN+U finite-difference Γ-point phonons with their ground state (10 atoms, 6×6×6 k-mesh, spin-polarised): 11 min on 16 vCPUs (Intel Xeon).", "r²SCAN+U single point with Berry-phase polarisation, 61 runs (10 atoms, 448 k-points, spin-polarised): 16 s to 2.0 min each on 16 vCPUs, summing to 40 min.", "HSE06 single point (10 atoms, 100 k-points, spin-polarised): 7.4 min on 16 vCPUs (Intel Xeon).", "HSE06 DFPT permittivity and Born charges with their ground state (10 atoms, 100 k-points, further k-points of its own for the field's response, spin-polarised): 7.1 min on 32 vCPUs (Intel Xeon).", "PBEsol+U single point, 4 runs (10 atoms, spin-polarised): from 8 s (48 k-points, light settings) to 30 s (100 k-points) on 4 vCPUs, summing to 60 s.", "PBEsol+U search for the lowest filling of the orbitals, 2 runs (10 atoms, 3×3×3 k-mesh, spin-polarised, light settings): 9 to 71 s each on 4 vCPUs.", "PBEsol+U relaxation (10 atoms, 100 k-points, spin-polarised, 9 steps): 61 s on 4 vCPUs (AMD EPYC).", "PBEsol+U relaxation (10 atoms, 392 k-points, spin-polarised, 2 steps): 31 s on 16 vCPUs (AMD EPYC).", "PBEsol+U single point with band energies, 2 runs (10 atoms, 392 k-points, spin-polarised): 38 s (bands at 16 k-points) and 88 s (bands at 262 k-points) on 4 vCPUs (Intel Xeon).", "PBEsol+U DFPT Γ-point phonons, permittivity and Born charges with their ground state (10 atoms, 6×6×6 k-mesh, further k-points of its own for the field's response, spin-polarised): 80 s on 16 vCPUs (AMD EPYC).", "Together these used 20 vCPU-hours."]}}